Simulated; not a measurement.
{"step": "Al(C2H5)I2* → Al(C2H5)I* + I*", "face": "η₂-CuAl(001)", "about": "Part of a network of reactions for the thermal atomic layer deposition of CuAl on itself. The slab was cut from the crystal at rev-vdW-DF2's lattice (a = 12.064, b = 4.085, c = 6.914 Å), and is 11.3 Å thick, with its lowest 70% of atoms held and Al and Cu outermost. That cell is monoclinic, with β = 124.9°. In rev-vdW-DF2 it had the lowest surface energy of 43 endings of 6 low-index faces that aren't polar, each in its smallest cell, at chemical potentials midway between those of the film's equilibria with its two neighbouring solids. In rev-vdW-DF2's tests of this slab with Cl, CO and an adatom, a finer k-mesh than the energies' moved an energy of adsorption by up to 0.02 eV (1.6%), a wider cell (where the site was the same) by 0.01 eV (1.1%), and more held layers by 0.05 eV (3.6%), where the percentages are of those energies' mean size. The film is taken to be this form of the crystal, though it may grow in another, or be amorphous.", "method": "Plane-wave PAW DFT in our DFT code. rev-vdW-DF2 made the structures and vibrations, from starts that learned potentials proposed, and r²SCAN+rVV10, optB88-vdW and RPBE are single points on those structures. optB88-vdW is close kin to rev-vdW-DF2, so their agreement shows little, and RPBE has no dispersion, so it binds large fragments too weakly. A star marks what is adsorbed. Each fragment is alone in its cell on a clean face, where a film that grows is crowded and rough. Energies are electronic, with no zero-point energy unless they say so. The slab is Al60Cu55, with its lowest 80 atoms held, in a cell of 1.23 nm² by 30 Å, with a dipole correction. Its k-mesh is 2×2 shifted for structures and 3×3 shifted for energies, which are extrapolated from a Gaussian smearing of 0.2 eV. Each energy had a search for lower electronic states. rev-vdW-DF2's also tested for a magnet, and the other methods have spin only where it found one. Wavenumbers are with the slab held still, so by the reduced mass the stretch of a bond to one of its atoms is too low, by up to about half where that atom is much the lighter. Reactants and products are each at their lowest found, and apart, from runs that aren't among those timed here. Free molecules and solids were relaxed in rev-vdW-DF2 too, in cells and meshes of their own, and each method has one cutoff for them and the slab. Atoms count as bonded within 1.22 times the sum of their covalent radii plus 0.1 Å, and hollows of different stacking aren't told apart.", "search": "The learned potential PET-MAD began 18 scans and 40 guesses with the bonds half made, and refined the lowest, which it also tried at 24 other places. Another learned potential climbed from 32 copies of the lowest tops. DFT tried 4 of the lowest paths, and a lower one may exist. Moves between sites and conformers are taken to be faster than the step. One calculator jumped between all these structures, which is the likely cause of any warning on its trajectory's energy.", "known_errors": ["Against 15 barriers of small molecules on Ru, Rh, Ir and NiAl, derived from measurements (three are those of functionals that match molecular beams, one of them RPBE), the mean absolute error was 0.41 eV (46% of the mean size) in rev-vdW-DF2, 0.50 (55%) in r²SCAN+rVV10, 0.35 (39%) in optB88-vdW and 0.16 (18%) in RPBE. On average rev-vdW-DF2 put the 7 from the gas 0.56 eV (77%) too low, the 5 splittings on the surface 0.29 eV (31%) too low and the 3 recombinations 0.28 eV (22%) too high. In rev-vdW-DF2, 29 differences between them of over 0.2 eV (0.87 on average) were 58% off, and 86% had the right sign. So rev-vdW-DF2 missed our pass mark (0.2 eV and 25%, with differences under 50% off and 85% right in sign). RPBE met it. Trends between faces are barely tested. No measured case had a halogen, a precursor or a large ligand, or was on Mo or a silicide.", "In all 26 whole reactions that were checked against tabulated enthalpies (of metal halides, carbonyls and RuO₄), all four methods put the way from the gaseous precursor to the film too far uphill, by a mean 1.6 to 1.9 eV a molecule (47% to 57% of the mean size). Their spread doesn't show this error, and how it's shared among the steps is unknown.", "A random 162 steps were searched again on PET-MAD alone, about three times as hard and from another seed. In rev-vdW-DF2 its top was over 0.1 eV lower (about 14% of a typical barrier) in 24, and that much higher in 11. Only 10 of the lower ones were converged saddles that lead to the products, and those were at most 0.5 eV lower.", "As a test of the program alone, VASP made r²SCAN+rVV10 single points on the same structures for 1099 steps of smaller fragments without spin. Its barriers differed from our DFT code's by a mean 0.004 eV (0.6% of their mean size), and by at most 0.03."], "outcome": "The top is a saddle that was converged on DFT's forces, with a negative curvature along its mode. DFT relaxations from its two sides gave the structures before and after it. Those could stop at 0.05 eV/Å, so either may be a shelf and no true minimum.", "top_above_the_reactants_eV": {"rev-vdW-DF2": 0.27, "r²SCAN+rVV10": 0.35, "optB88-vdW": 0.24, "RPBE": 0.35, "range": "0.11 eV, 36% of their mean size (0.11 eV without RPBE)"}, "top_above_the_free_molecule_eV": {"rev-vdW-DF2": -2.06, "r²SCAN+rVV10": -2.08, "optB88-vdW": -2.18, "RPBE": -0.94, "range": "1.24 eV, 68% of their mean size (0.12 eV without RPBE)", "signs": "agree"}, "reaction_energy_eV": {"rev-vdW-DF2": 0.09, "r²SCAN+rVV10": 0.23, "optB88-vdW": 0.06, "RPBE": 0.1, "range": "0.17 eV, 142% of their mean size (0.17 eV without RPBE)", "signs": "agree"}, "rates": {"about": "By transition-state theory, at kT/h over the highest in free energy of the top and the two sides, with no tunnelling, diffusion or count of equivalent paths. Where two fragments meet, a constant is per site, and is to be multiplied by both coverages. The adsorbate's atoms vibrate harmonically on a rigid slab, with imaginary modes and those under 50 cm⁻¹ raised to that, which understates the entropy of what is loosely bound.", "°C": [200, 300, 400], "forward": {"rev-vdW-DF2_zero_point_change_to_the_top_eV": -0.01, "rev-vdW-DF2_prefactor_over_the_top_at_300_°C_per_s": "2.3e+12", "log10_rate_constant_per_s": {"rev-vdW-DF2": [9.6, 10.1, 10.4], "r²SCAN+rVV10": [8.7, 9.4, 9.8], "optB88-vdW": [9.9, 10.4, 10.7], "RPBE": [8.8, 9.4, 9.9], "range": [1.2, 1.0, 0.9], "range_without_RPBE": [1.2, 1.0, 0.9]}}, "backward": {"rev-vdW-DF2_zero_point_change_to_the_top_eV": 0.0, "rev-vdW-DF2_prefactor_over_the_top_at_300_°C_per_s": "9.3e+11", "log10_rate_constant_per_s": {"rev-vdW-DF2": [10.1, 10.4, 10.6], "r²SCAN+rVV10": [10.7, 10.9, 11.1], "optB88-vdW": [10.1, 10.4, 10.6], "RPBE": [9.4, 9.8, 10.2], "range": [1.3, 1.1, 0.9], "range_without_RPBE": [0.6, 0.5, 0.5]}}, "from_the_gas": {"about": "Of an ideal gas that is trapped at every collision, and then either leaves or takes this step, on 15 sites a nm².", "collisions_per_site_and_s_at_10_Pa": [4600.0, 4200.0, 3800.0], "log10_chance_per_collision": {"rev-vdW-DF2": [0.0, 0.0, 0.0], "r²SCAN+rVV10": [0.0, 0.0, 0.0], "optB88-vdW": [0.0, 0.0, 0.0], "RPBE": [0.0, 0.0, 0.0], "range": [0.0, 0.0, 0.0], "range_without_RPBE": [0.0, 0.0, 0.0]}}}, "in_rev-vdW-DF2": {"apart": {"Al(C2H5)I2*": "Al to 1 Cu; I to 1 Al (×2)", "Al(C2H5)I*": "Al to 2 Al and 1 Cu; I to 1 Al", "I*": "I to 2 Al"}, "along_the_path": {"before": {"eV_against_the_top_on_the_structures_mesh": -0.26, "parting_Al1–I9_Å": 2.77, "bonded": "Al to 1 Al and 1 Cu; I to 1 Al (×2)"}, "top": {"eV_against_the_top_on_the_structures_mesh": 0.0, "parting_Al1–I9_Å": 3.45, "bonded": "Al to 1 Al and 1 Cu; I to 1 Al (×2)"}, "after": {"eV_against_the_top_on_the_structures_mesh": -0.14, "parting_Al1–I9_Å": 5.31, "bonded": "Al to 2 Al and 1 Cu; I to 2 Al; I to 1 Al"}}, "at_the_top": {"bonds_to_the_slab_Å": {"Al1–Cu(s)": [2.34], "Al1–Al(s)": [3.04], "I9–Al(s)": [2.64], "I10–Al(s)": [2.82]}, "own_bonds_Å": {"Al1–C2": 1.98, "C2–C5": 1.53, "Al1–I10": 2.79}, "bader_charge_e": -0.45, "bader_charges_e": {"Al1": 1.67, "C2": -0.66, "C5": 0.02, "I9": -0.71, "I10": -0.73}, "work_function_eV": {"clean": 4.09, "with_it": 4.41}, "d_band_centre_of_the_bonded_atoms_when_clean_eV": -3.45, "largest_move_of_a_slab_atom_Å": 0.4, "wavenumbers_cm-1": "35i 24 25 38 60 76 80 89 110 120 134 215 240 269 581 593 896 928 978 1146 1207 1354 1388 1439 1450 2900 2926 2950 2969 2977", "structure_Å": "Al1 0.00 0.00 2.19; C2 0.49 -1.01 3.82; H3 -0.19 -0.73 4.64; H4 1.50 -0.67 4.12; C5 0.47 -2.53 3.59; H6 0.70 -3.09 4.51; H7 -0.52 -2.88 3.24; H8 1.22 -2.83 2.84; I9 -3.23 -1.06 2.78; I10 1.06 2.53 2.69; Cu(s) -0.41 -0.48 -0.06; Al(s) 2.07 -0.29 -0.02; Al(s) -2.94 -0.75 0.18; Al(s) 1.85 3.37 0.12"}}, "notes": ["No barrier was sought between the gas and its adsorbed state."], "run_times": ["a search for a fragment's poses with the learned potential PET-MAD (125 atoms): 1,185 s on 16 vCPUs (Intel Xeon).", "a search for a step's saddles with the learned potential PET-MAD (125 atoms): 1,005 s on 16 vCPUs (Intel Xeon).", "rev-vdW-DF2 search for a saddle and its ends in our DFT code, with the learned potential PET-MAD choosing the steps, 2 runs (125 atoms): 530 to 1,528 s each on 16 vCPUs (AMD EPYC).", "rev-vdW-DF2 relaxation of a slab in our DFT code (115 atoms): 109 s on 16 vCPUs (Intel Xeon).", "rev-vdW-DF2 single point on a slab in our DFT code, with a search for lower electronic states, 3 runs (115 to 125 atoms): 36 to 1,207 s each on 16 vCPUs (AMD EPYC, Intel Xeon).", "r²SCAN+rVV10 single point on a slab in our DFT code, with a search for lower electronic states, 2 runs (115 to 125 atoms): 228 to 361 s each on 16 vCPUs (AMD EPYC).", "optB88-vdW single point on a slab in our DFT code, with a search for lower electronic states, 2 runs (115 to 125 atoms): 135 to 184 s each on 16 vCPUs (Intel Xeon).", "RPBE single point on a slab in our DFT code, with a search for lower electronic states, 2 runs (115 to 125 atoms): 81 to 85 s each on 16 vCPUs (AMD EPYC, Intel Xeon).", "searches for saddles and their ends with a learned potential, and not DFT (125 atoms): 10 s on one shared H100.", "rev-vdW-DF2 force constants of an adsorbate by finite differences in our DFT code, 2 runs (125 atoms): 861 to 964 s each on 16 vCPUs (AMD EPYC)."]}